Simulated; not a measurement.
{"formula": "Rh3PdPt4", "space_group": "I4/mmm", "property": "plasma frequency and Fermi velocity", "method": {"name": "r²SCAN", "program": "The DFT code and BoltzTraP2 26.3.1", "known_error": "In our tests on 28 metals, its plasma frequencies missed the measured ones by 13% in the median and were mostly too high, most of all in the magnets Fe and FeSn, at 1.7 and 2.6 times the measured."}, "notes": ["BoltzTraP2 interpolated the bands from 2669 irreducible k-points. The sums over the Fermi surface are at 300 K, without spin–orbit coupling. The plasma frequency is Drude's, unscreened. All electrons are taken to have one mean free path λ, which isn't calculated. Correlations that make electrons heavier are left out.", "These are the figures of the magnetic order that is given, and can change much with that order.", "The remaining notes are on the crystal's structure and ground state.", "The magnetic orders were compared without spin–orbit coupling, which is strong on Rh, and can change which is lowest.", "r²SCAN can give a metal moments that are too large, or that the real one lacks, and can choose the wrong order."], "values": {"plasma_frequency_eV": 6.36, "rms_fermi_velocity_1e5_m_per_s": 4.1, "resistivity_times_mean_free_path_1e-16_ohm_m2": 5.97, "lowest_plasma_frequency_eV": 5.77, "highest_plasma_frequency_eV": 6.64, "resistivity_times_mean_free_path_along_best_axis_1e-16_ohm_m2": 5.45, "resistivity_times_mean_free_path_along_worst_axis_1e-16_ohm_m2": 7.35, "spin_polarisation_of_current_percent": -4}, "structure": {"cell": {"a": 3.882, "c": 15.636}, "sites": [["Rh", "2a", 0, 0, 0], ["Rh", "4e", 0, 0, 0.2502], ["Pd", "2b", 0, 0, 0.5], ["Pt", "8g", 0, 0.5, 0.1263]], "relaxed_in": "r²SCAN", "starting_structure": "a calculated one from the Alexandria database"}, "ground_state": {"method": "r²SCAN", "program": "dft", "energy_above_hull_meV_per_atom": 15, "magnetic_order": "ferromagnetic"}, "notes_on_the_results": {"notes": ["The plasma frequency is 6.64 eV in the ab plane and 5.77 along c, with a root mean square of 6.36.", "The resistivity times λ is 5.45 × 10⁻¹⁶ Ω m² in the ab plane and 7.35 along c, with a harmonic mean of 5.97.", "The mean plasma frequency is 4.41 eV for the majority spin and 4.58 eV for the minority spin, which add in squares. In these sums the two spins have 0.77 and 0.59 states per eV and atom, with root-mean-square velocities of 3.77 and 4.49 × 10⁵ m/s. With one relaxation time, the current's spin polarisation is 4%, in favour of the minority spin."]}, "run_times": {"this_property": ["r²SCAN single point with band energies, 16 runs (8 atoms, 784 k-points, spin-polarised): from 21 s (bands at 65 k-points) to 34 s (bands at 445 k-points) on 16 vCPUs, summing to 7.2 min.", "BoltzTraP2, band interpolation and Boltzmann transport, 5 runs (8 atoms, 28 bands): from 15 s (65 irreducible k-points) to 88 s (2,669 irreducible k-points) on 4 vCPUs (AMD EPYC), summing to 3.1 min.", "Together these used 2.1 vCPU-hours."]}}